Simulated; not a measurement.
{"formula": "CsSmHgTe3", "space_group": "Cmcm", "property": "refractive index and optical absorption", "method": {"name": "r²SCAN+rVV10 by independent particles, moved to HSE06's gap, without excitons, local fields, phonons or spin–orbit coupling", "program": "our DFT code", "known_error": "We have no test with 4f electrons held in the core, and in our tests on 54 other crystals with direct gaps over 1.2 eV, it missed the refractive index measured below the gap by 3% on average."}, "notes": ["If p, d or f levels of Hg and Te form a band edge, spin–orbit coupling mixes them, which can brighten a weak or forbidden transition, though not one that parity forbids, and can shrink the spread between polarisations. The 4f electrons of Sm are held in the core, so every transition from or to them is missing, and the real crystal can absorb light below these onsets.", "The onsets share the error of HSE06's gap. In our tests on six semiconductors with 4f electrons in the core, HSE06's gap was narrower than the measured one, mostly an edge of absorption, by 0.35 eV on average and by up to 0.6.", "The remaining notes are on the crystal's structure and ground state.", "Sm is calculated as trivalent, with its 4f electrons held in the core, so their moment and levels are left out. Its PAW file is pslibrary's, regenerated with an added f projector that was set by agreement with VASP.", "Sm's empty 4f level may really lie below the conduction band, and narrow the gap.", "The gap in r²SCAN+rVV10 is typically 20 to 30% too narrow, by our tests.", "With spin–orbit coupling a gap in r²SCAN+rVV10 is usually too narrow, so it needn't be nearer the real one than the gap without.", "The ground state's values with spin–orbit coupling are our DFT code's without it, plus the changes that VASP finds in r²SCAN, since our DFT code can't add it with our PAW files that hold 4f electrons in the core."], "caution": "Some of these results are doubtful; see the notes after them.", "values": {"refractive_index_at_long_wavelengths": 2.69, "electronic_permittivity": 7.26, "refractive_index_at_589_nm": 3.17, "refractive_index_at_589_nm_by_polarisation": {"along a": 3.24, "along b": 2.93, "along c": 3.32}, "birefringence_at_long_wavelengths": 0.245, "birefringence_at_589_nm": 0.386, "abbe_number": null, "onset_of_direct_absorption_at_1_per_μm_eV": 1.88, "onset_above_band_gap_eV": 0.18, "onset_of_direct_absorption_at_10_per_μm_eV": 2.66, "direct_absorption_at_589_nm_per_μm": 3.3, "efficiency_of_an_ideal_solar_cell_0.5_μm_thick_by_direct_absorption_percent": 23.7}, "structure": {"cell": {"a": 4.526, "b": 16.688, "c": 11.852}, "sites": [["Cs", "4c", 0, 0.2502, 0.25], ["Sm", "4a", 0, 0, 0], ["Hg", "4c", 0, 0.5438, 0.25], ["Te", "4c", 0, 0.9343, 0.25], ["Te", "8f", 0, 0.372, 0.5463]], "relaxed_in": "r²SCAN+rVV10", "starting_structure": "a calculated one from the Open Quantum Materials Database"}, "ground_state": {"method": "r²SCAN+rVV10", "program": "our DFT code", "energy_above_hull_meV_per_atom": 0, "magnetic_order_without_4f_moments": "none"}, "notes_on_the_results": {"notes": ["Every transition is moved up by 0.42 eV, which makes the least direct gap 1.71 eV, as in HSE06. That is also its band gap.", "The transition across r²SCAN+rVV10's least direct gap, at Γ, is weak: its Kane energy 2|p|²/m is 0.98 eV, as a mean over polarisations (2.9 along a, 0.00 along b and 0.00 along c). The first transition at that point whose mean Kane energy is 1 eV or more lies 0.16 eV higher.", "Some polarisation reaches 1 per μm at 1.74 eV, and at 2.05 eV all of them do, a spread of 0.31 eV. By axis, it is first reached at 1.74 eV along a, 2.05 eV along b and 1.89 eV along c.", "Up to 9 eV, the mean ε₂, smoothed by 0.1 eV, has peaks of 12 at 3.5 eV and 8.7 at 4.9 eV.", "Light of 589 nm lies above the direct gap, so the index there is the real part of a complex one, which we haven't tested and which can change fast with the wavelength. The mean index rises by 0.1643 from 656 to 486 nm, for an Abbe number of 13.2, which doesn't count, since the crystal absorbs at or near those wavelengths.", "Sunlight (AM1.5G) offers 22.3 mA/cm² above the band gap of 1.71 eV, of which a film 500 nm thick on a mirror, with no reflection at its front, absorbs 18.3. With only the radiative loss of a perfect absorber with that gap, a film's efficiency would be 23.7%.", "Spin–orbit coupling, which is left out, narrows the least direct gap by an estimated 0.23 eV, and may move the onsets by as much. The absorption at 589 nm could then be much stronger.", "The remaining notes are on the crystal's structure and ground state.", "The ground state's band edges weren't searched for again with spin–orbit coupling, so its gap with that may be too wide."]}, "run_times": {"this_property": ["Our DFT code, HSE06 single point with band energies (12 atoms, 48 k-points, bands at 1 k-point): 1.9 min on 32 vCPUs (Intel Xeon).", "Our DFT code, r²SCAN+rVV10 single point with independent-particle optics (12 atoms, 48 k-points, 24-point k-mesh for the optics, 174 bands, k·p interpolation between the k-points): 3.6 min on 4 vCPUs (Intel Xeon).", "Our DFT code, r²SCAN+rVV10 single point with independent-particle optics (12 atoms, 48 k-points, 1 k-point for the optics, 31 empty bands): 67 s on 4 vCPUs (Intel Xeon).", "Together these used 79 vCPU-minutes."]}}